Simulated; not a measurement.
{"formula": "Zr3Sn2Se8", "space_group": "C2/m", "property": "point defect", "of": {"defect": "Pr on Sn's site"}, "method": {"name": "HSE06 supercell at one k-point, with the atoms held where r²SCAN+rVV10 left them after a search in PBEsol, and corrected for its size, with the 4f electrons of Pr held in the core, as many as Pr³⁺ has", "program": "VASP 6.6.1, with our DFT code for the band gap and the permittivities, and pydefect 0.10.1 for the correction", "known_error": "This sort of defect wasn't checked systematically, but donors' levels deeper than 0.1 eV were 0.3 eV from measured ones on average, and anion vacancies' 0.5 eV; any level at which the 4f shell of Pr gains or loses an electron is missing, and so is any charge that needs one."}, "notes": ["Charges from +1 to −1 were calculated, in a supercell of 52 atoms whose images lie 10.2 Å apart. There, at one mean-value k-point, away from Γ, VASP relaxed ten defect structures with PBEsol, and then, with r²SCAN+rVV10, the best at each charge that the defect held. A relaxation stops, often at its first step in the second functional, once it is predicted to gain under 4 meV more in the first or 8 meV in the second, and that gain is counted. One that runs out of steps may have up to 50 meV left. The size correction (after Kumagai and Oba) uses a static permittivity of 35 to 97 by axis.", "Only the nearest neighbours are listed, so longer bonds may be left out.", "A shallow level's depth isn't the hybrid's own, since the model takes its mass and permittivity from the study in r²SCAN."], "caution": "Some of these results are doubtful; see the notes after them.", "values": {"host_band_gap_eV": 0.9, "stable_charges": [1, 0], "transition_levels": [{"charges": "+1/0", "above_valence_band_eV": 0.9, "below_conduction_band_eV": 0.0, "kind": "shallow donor"}]}, "structure": {"cell": {"a": 14.494, "b": 7.68, "c": 6.749, "beta": 107.25}, "sites": [["Zr", "2a", 0, 0, 0], ["Zr", "4h", 0, 0.2623, 0.5], ["Sn", "4i", 0.2513, 0, 0.8341], ["Se", "4i", 0.1093, 0, 0.3982], ["Se", "4i", 0.3835, 0, 0.5614], ["Se", "8j", 0.1119, 0.2426, 0.9013]], "relaxed_in": "r²SCAN+rVV10", "starting_structure": "a calculated one from the Alexandria database"}, "ground_state": {"method": "r²SCAN+rVV10", "program": "our DFT code", "energy_above_hull_meV_per_atom": 82, "magnetic_order": "none"}, "notes_on_the_results": {"notes": ["VASP then ran HSE06 on two of the defect's structures and on the perfect cell, with the atoms held. Those are the states that were stable in r²SCAN or might become so, and the hybrid hasn't tested any other charge. The valence-band top is the perfect cell's highest level, moved by r²SCAN's step from its k-point to the true top, and the gap of 0.9 eV is HSE06's by our DFT code. These values leave out spin–orbit coupling, which hardly changes the ground state's gap.", "As the Fermi level rises through the gap, the defect's charge goes from +1 to 0. (+1/0) is shallow: no deeper state of its electron was found, and a hydrogen-like model with a calculated band mass of 0.4 free-electron masses binds it by under 0.01 eV. No negative state was found to be stable in the gap.", "Counting from the valence-band top, the study from r²SCAN+rVV10's energies, in the same gap, has (+1/0) shallow, under 0.01 eV from the conduction-band bottom by a hydrogen-like model.", "At a charge of +1, it has 6 Se at 2.93 to 3.01 Å, where Sn had 6 Se at 2.88 to 3.05 Å.", "In HSE06 some of the charge is in a band at a charge of 0, so that state is left out.", "The 4f electrons of Pr are held in the core, so any band edge, level or trapping that they would bring is left out. At a charge of −1 the extra electrons spread widely from each of the search's usual starting structures that settled in PBEsol, whose conduction band lies too low. So four distorted starting structures were relaxed again at a k-point where that band lies 0.22 eV higher. None gave a settled structure with those electrons localised in the gap. A DX centre isn't ruled out.", "These further numbers aren't settled. A state at a charge of 0 isn't counted, since some of the charge is in a band. If it is counted, then by HSE06's own states, at +1 and 0, (+1/0) lies 0.07 eV inside the conduction band. The energy of so spread an electron depends on the cell. At its one k-point, the perfect crystal's lowest empty level lies 0.22 eV above the conduction-band bottom, and the electron gains up to 0.09 eV by exchange with itself.", "The remaining notes are on the crystal's structure and ground state.", "At its size, the gap in r²SCAN+rVV10 is typically 20 to 40% too narrow, by our tests, and can be under half the real one."]}, "run_times": {"this_property": ["Our DFT code, r²SCAN single point, 2 runs (13 atoms): 13 s (30 k-points) and 20 s (120 k-points) on 4 vCPUs (Intel Xeon).", "Our DFT code, r²SCAN single point with band energies, 2 runs (13 atoms, 72 k-points): 12 s (bands at 37 k-points) and 16 s (bands at 117 k-points) on 16 vCPUs (AMD EPYC).", "Our DFT code, r²SCAN single point with band energies, 2 runs (13 atoms): 17 s (60 k-points, bands at 4 k-points) and 19 s (72 k-points, bands at 17 k-points) on 4 vCPUs.", "Our DFT code, HSE06 single point with band energies (13 atoms, 48 k-points, bands at 3 k-points): 7.1 min on 16 vCPUs (Intel Xeon).", "Our DFT code, r²SCAN DFPT Γ-point phonons, permittivity and Born charges with their ground state (13 atoms, 72 k-points, 252-point k-mesh for the density and further k-points of its own for the field's response): 5.4 min on 16 vCPUs (Intel Xeon).", "pydefect, finite-size charge corrections, 10 runs: 2 s each on 4 vCPUs, summing to 20 s.", "Its runs, timed or not, include those on the perfect crystal, and the semilocal search for the defect's structures."]}}